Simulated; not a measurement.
{"material": "amorphous Nb₀.₉In₀.₁O₂.₄ on 4H-SiC", "family": "amorphous insulators on GaN and silicon carbide", "design": {"channel": "4H-SiC", "host": "Nb", "guest": "In", "share": 0.1, "nitrogen": 0}, "what": "one cell of amorphous Nb₀.₉In₀.₁O₂.₄", "formula": "In3Nb27O72", "method": "Quenched from the melt with the learned potential PET-MAD, which also gave the vibrations, and relaxed with its cell in r²SCAN (our DFT code). The gap with vibrations is from one snapshot, so its difference from the gap at rest is noisy. A gap is at Γ. It passes over one filled level for every 20 anions, and up to as many empty ones that are spread over fewer than ten atoms. The number of empty levels that are passed over is 0 in r²SCAN, 0 in HSE06, and in dielectric-dependent PBE0 0 at rest and 1 in the snapshot. So those four gaps may not all end on the same level. With no empty level passed over in each, and the same filled ones, the gaps would be 3.55, 4.57, 5.39 and 4.77 eV. Our DFT code is version 0.2.0, and VASP is version 6.6.1, in our patched build r10. PET-MAD gives forces in two ways, as the gradient of its energy and by a quicker direct prediction, which needn't agree with it. This cell was quenched with the gradient, and the glasses in the method's own check against measurements with the direct forces. The optical permittivity is from r²SCAN in VASP.", "check_against_measurements": {"summary": "Barriers for holes were compared with 18 photoemission values from three groups, mostly of simple oxides on GaN. A change of insulator within one group's values was 0.63 eV off, against 1.03 eV for predicting no change, but among the metal oxides alone it was hardly better than predicting no change. Barriers for electrons failed the same check (1.6 eV off, no better than no change), and oxynitrides, the interface's own dipole and the other properties are unchecked.", "properties": {"barrier for holes": {"bar": "missed, with an error in a change of 0.63 eV, where 0.5 was allowed and predicting no change gives 1.03", "least_change_taken_as_resolved": "0.65 eV"}}, "failed": {"barrier for electrons": "an error in a change of 1.63 eV, against a bar of 0.50 and 1.60 for predicting no change"}}, "known_limit": "Against 12 measured cases on GaN and SiC, ten of this method's conduction edges were within about 0.8 eV, as often high as low. MgO's was about 3 eV too low, and that of an oxide of Al and Ti 1.5 eV too high. So a change in the barrier for electrons between insulators was no better than predicting none.", "caveats": ["By our own rule, a cell is partly crystallised if its cations' strongest Bragg peak is over half a perfect crystal's. Glassy ones have 0.15 to 0.4 of it, and some lie between.", "The hybrid's gaps of these glasses can miss those of real films by about 2 eV either way. Silica's is 9.9 eV against a measured 8.9 (Afanas'ev and Stesmans, 2000), and MgO's barriers on GaN are 2.3 eV for holes and 0.1 for electrons, against a measured 1.2 and 2.8 (Supardan and colleagues, 2019)."], "quench_ps": 14.1, "partly_crystallised": false, "density_g_cm3": 3.938, "optical_permittivity_zz": 3.91, "gap_ev": {"r2scan": 3.553, "hse06": 4.575, "dielectric_dependent_pbe0": 5.392, "dielectric_dependent_pbe0_with_vibrations": 5.143}, "cations": {"In": {"anions_around": 5.667, "median_bond_angstrom": 2.118}, "Nb": {"anions_around": 5.407, "median_bond_angstrom": 1.948}}, "largest_force_left_ev_angstrom": 0.055, "structure_from_learned_potential": {"lattice_angstrom": [[11.995, 0.0, 0.0], [0.0, 11.995, 0.0], [0.0, 0.0, 11.995]], "sites_fractional": [["In", 0.9694, 0.077, 0.4182], ["Nb", 0.677, 0.6551, 0.223], ["O", 0.3172, 0.7211, 0.2423], ["O", 0.7555, 0.708, 0.6243], ["Nb", 0.2107, 0.9071, 0.4881], ["O", 0.3193, 0.4483, 0.8767], ["O", 0.8112, 0.4431, 0.6835], ["Nb", 0.0014, 0.6274, 0.8692], ["O", 0.6695, 0.7614, 0.8667], ["O", 0.616, 0.2127, 0.7086], ["In", 0.6973, 0.8333, 0.7179], ["O", 0.1651, 0.6154, 0.604], ["O", 0.3384, 0.4681, 0.6345], ["O", 0.0853, 0.0627, 0.033], ["Nb", 0.555, 0.7771, 0.9717], ["Nb", 0.8325, 0.5806, 0.6051], ["O", 0.4713, 0.2129, 0.9204], ["O", 0.7579, 0.9849, 0.6809], ["O", 0.6185, 0.6581, 0.0848], ["O", 0.6569, 0.4902, 0.2797], ["Nb", 0.2795, 0.7746, 0.0867], ["O", 0.2503, 0.1259, 0.1928], ["O", 0.6716, 0.1035, 0.9333], ["O", 0.3609, 0.2426, 0.7087], ["O", 0.4931, 0.32, 0.1305], ["O", 0.2646, 0.5804, 0.4243], ["O", 0.7131, 0.5263, 0.5004], ["O", 0.4531, 0.8447, 0.8593], ["Nb", 0.5573, 0.2037, 0.0559], ["O", 0.5571, 0.3451, 0.4648], ["Nb", 0.3211, 0.6162, 0.5878], ["Nb", 0.2333, 0.5103, 0.9979], ["O", 0.2835, 0.967, 0.3623], ["Nb", 0.3717, 0.0334, 0.2419], ["Nb", 0.4176, 0.8655, 0.7107], ["O", 0.3534, 0.9097, 0.1541], ["O", 0.4933, 0.0427, 0.346], ["O", 0.5554, 0.6758, 0.3235], ["O", 0.1838, 0.8627, 0.002], ["Nb", 0.9793, 0.6381, 0.1785], ["Nb", 0.052, 0.9348, 0.9241], ["O", 0.8872, 0.2544, 0.9568], ["O", 0.0132, 0.263, 0.1397], ["O", 0.6912, 0.3653, 0.8779], ["Nb", 0.0395, 0.3578, 0.3071], ["O", 0.36, 0.7097, 0.7033], ["O", 0.9356, 0.4483, 0.8827], ["O", 0.067, 0.2022, 0.3406], ["O", 0.1298, 0.778, 0.4621], ["O", 0.9446, 0.6122, 0.4997], ["Nb", 0.8572, 0.9092, 0.2256], ["O", 0.0763, 0.6491, 0.2992], ["Nb", 0.4852, 0.1715, 0.771], ["Nb", 0.2772, 0.3746, 0.7441], ["O", 0.8884, 0.3479, 0.3265], ["O", 0.9002, 0.0076, 0.9252], ["Nb", 0.8074, 0.1146, 0.9943], ["O", 0.335, 0.4674, 0.1046], ["O", 0.7105, 0.2255, 0.0994], ["Nb", 0.9556, 0.3944, 0.0376], ["O", 0.4863, 0.094, 0.1324], ["O", 0.1362, 0.3555, 0.7292], ["O", 0.5875, 0.8915, 0.0491], ["O", 0.821, 0.4244, 0.0955], ["O", 0.8113, 0.0256, 0.1325], ["O", 0.1803, 0.6466, 0.0814], ["O", 0.4301, 0.4906, 0.3171], ["Nb", 0.747, 0.1267, 0.6286], ["O", 0.5448, 0.8444, 0.6359], ["Nb", 0.3917, 0.6614, 0.3584], ["O", 0.1474, 0.5941, 0.8629], ["O", 0.9944, 0.7818, 0.8929], ["O", 0.9569, 0.7986, 0.1616], ["O", 0.8384, 0.6148, 0.2343], ["O", 0.3952, 0.7117, 0.0128], ["O", 0.2898, 0.9173, 0.6235], ["O", 0.4129, 0.2437, 0.3234], ["O", 0.4543, 0.0268, 0.7427], ["O", 0.9329, 0.6193, 0.7304], ["O", 0.3604, 0.7578, 0.4762], ["Nb", 0.8184, 0.3489, 0.8135], ["Nb", 0.581, 0.4901, 0.4303], ["In", 0.7467, 0.3448, 0.2287], ["O", 0.8273, 0.2069, 0.7411], ["O", 0.2168, 0.3593, 0.2616], ["O", 0.1276, 0.4067, 0.0063], ["O", 0.8572, 0.9477, 0.3712], ["O", 0.6682, 0.2137, 0.3118], ["O", 0.8517, 0.1461, 0.5198], ["O", 0.0782, 0.453, 0.4242], ["Nb", 0.5521, 0.1824, 0.398], ["Nb", 0.3652, 0.3723, 0.238], ["O", 0.4742, 0.5789, 0.5078], ["O", 0.0127, 0.015, 0.2433], ["Nb", 0.0973, 0.6127, 0.4547], ["O", 0.6173, 0.1206, 0.5249], ["Nb", 0.093, 0.1269, 0.1708], ["O", 0.1093, 0.9756, 0.8014], ["O", 0.9609, 0.5894, 0.0245], ["O", 0.0976, 0.0058, 0.5048], ["O", 0.7358, 0.8044, 0.2315], ["O", 0.0187, 0.4693, 0.1846]]}, "structure_after_r2scan": {"lattice_angstrom": [[11.33, -0.164, -0.55], [-0.164, 11.646, 0.088], [-0.55, 0.088, 12.828]], "sites_fractional": [["In", 0.9828, 0.0746, 0.4102], ["Nb", 0.6671, 0.6498, 0.2181], ["O", 0.3391, 0.7037, 0.229], ["O", 0.7652, 0.7106, 0.6757], ["Nb", 0.2446, 0.9163, 0.4802], ["O", 0.3419, 0.4679, 0.8978], ["O", 0.7858, 0.4533, 0.6912], ["Nb", 0.985, 0.6305, 0.878], ["O", 0.672, 0.7671, 0.9022], ["O", 0.649, 0.1045, 0.7139], ["In", 0.7595, 0.8506, 0.7853], ["O", 0.1763, 0.5696, 0.595], ["O", 0.3815, 0.4636, 0.6861], ["O", 0.9955, 0.0731, 0.0335], ["Nb", 0.5352, 0.7553, 0.97], ["Nb", 0.8372, 0.5939, 0.6247], ["O", 0.4443, 0.2451, 0.9099], ["O", 0.8294, 0.9608, 0.6721], ["O", 0.5847, 0.642, 0.0899], ["O", 0.6552, 0.4852, 0.2815], ["Nb", 0.2634, 0.7835, 0.0977], ["O", 0.2289, 0.1361, 0.1661], ["O", 0.6313, 0.1088, 0.9357], ["O", 0.4363, 0.2391, 0.7079], ["O", 0.5092, 0.3294, 0.1345], ["O", 0.2758, 0.5991, 0.4335], ["O", 0.7294, 0.5376, 0.5013], ["O", 0.4281, 0.7789, 0.8432], ["Nb", 0.5311, 0.209, 0.0436], ["O", 0.5757, 0.3357, 0.4434], ["Nb", 0.3448, 0.5791, 0.5891], ["Nb", 0.2505, 0.5285, 0.9921], ["O", 0.2784, 0.0106, 0.3573], ["Nb", 0.3689, 0.0508, 0.247], ["Nb", 0.4388, 0.8667, 0.7215], ["O", 0.3281, 0.9163, 0.1703], ["O", 0.5136, 0.0303, 0.3289], ["O", 0.5716, 0.664, 0.3406], ["O", 0.1482, 0.8743, 0.0132], ["Nb", 0.9879, 0.6527, 0.1761], ["Nb", 0.0126, 0.9409, 0.9359], ["O", 0.8649, 0.2554, 0.9459], ["O", 0.9934, 0.2764, 0.1301], ["O", 0.6551, 0.308, 0.8217], ["Nb", 0.0341, 0.3701, 0.2954], ["O", 0.379, 0.7168, 0.6462], ["O", 0.9062, 0.458, 0.8826], ["O", 0.0545, 0.2023, 0.3163], ["O", 0.1513, 0.7791, 0.4773], ["O", 0.949, 0.6342, 0.5216], ["Nb", 0.8452, 0.9147, 0.2212], ["O", 0.0507, 0.6627, 0.3122], ["Nb", 0.5368, 0.1471, 0.7938], ["Nb", 0.3518, 0.3446, 0.7911], ["O", 0.8768, 0.3589, 0.304], ["O", 0.829, 0.9901, 0.9051], ["Nb", 0.7949, 0.114, 0.9943], ["O", 0.3331, 0.4752, 0.1143], ["O", 0.6997, 0.2198, 0.0868], ["Nb", 0.94, 0.4103, 0.0354], ["O", 0.4568, 0.1, 0.1142], ["O", 0.2082, 0.2993, 0.7721], ["O", 0.5295, 0.8817, 0.0355], ["O", 0.7965, 0.4259, 0.0792], ["O", 0.7972, 0.0293, 0.1253], ["O", 0.1442, 0.6728, 0.1165], ["O", 0.4258, 0.4802, 0.3234], ["Nb", 0.7912, 0.1012, 0.6219], ["O", 0.5894, 0.8677, 0.6978], ["Nb", 0.3997, 0.6777, 0.3623], ["O", 0.1436, 0.6399, 0.8989], ["O", 0.9353, 0.788, 0.8734], ["O", 0.938, 0.8084, 0.1509], ["O", 0.8243, 0.6152, 0.207], ["O", 0.3491, 0.6945, 0.0145], ["O", 0.3381, 0.9381, 0.6037], ["O", 0.4192, 0.2219, 0.2995], ["O", 0.4426, 0.0124, 0.7946], ["O", 0.9669, 0.5989, 0.7344], ["O", 0.3799, 0.8138, 0.4215], ["Nb", 0.805, 0.3405, 0.7977], ["Nb", 0.5945, 0.4924, 0.422], ["In", 0.7215, 0.345, 0.2061], ["O", 0.8537, 0.2188, 0.7216], ["O", 0.2122, 0.3578, 0.257], ["O", 0.1197, 0.4349, 0.9958], ["O", 0.852, 0.9547, 0.3582], ["O", 0.6914, 0.2014, 0.3049], ["O", 0.8943, 0.1402, 0.525], ["O", 0.0746, 0.4607, 0.4115], ["Nb", 0.5802, 0.1729, 0.39], ["Nb", 0.366, 0.3716, 0.2325], ["O", 0.4849, 0.5711, 0.5041], ["O", 0.0165, 0.0028, 0.2392], ["Nb", 0.0946, 0.62, 0.466], ["O", 0.6544, 0.1123, 0.5124], ["Nb", 0.0686, 0.1319, 0.1677], ["O", 0.0711, 0.0016, 0.8315], ["O", 0.9445, 0.5946, 0.0215], ["O", 0.122, 0.0086, 0.4984], ["O", 0.7143, 0.809, 0.2232], ["O", 0.0163, 0.4806, 0.1774]]}, "run_times": ["r²SCAN and HSE06 on the channel's crystal in our DFT code (8 atoms): 8 s on 16 vCPUs (Intel Xeon).", "melt and quench of the insulator on the channel with PET-MAD, 10 runs (275 atoms): 1,117 to 1,747 s each on 16 vCPUs (AMD EPYC, Intel Xeon).", "r²SCAN relaxation of the stack in our DFT code, 10 runs (371 atoms): 229 to 821 s each on 16 vCPUs (AMD EPYC, Intel Xeon).", "melt, quench and vibrations of the glass with PET-MAD, on its energy's gradient, 6 runs (102 atoms): 1,635 to 1,977 s each on 4 vCPUs (Intel Xeon).", "r²SCAN relaxation of the glass in our DFT code, 6 runs (102 atoms): 165 to 1,080 s each on 16 vCPUs (AMD EPYC, Intel Xeon).", "levels of the glass in our DFT code, once with HSE06 and twice with dielectric-dependent PBE0, 6 runs (102 atoms): 280 to 398 s each on 16 vCPUs (AMD EPYC)."]}